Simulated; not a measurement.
{"formula": "MgTaNi4", "space_group": "F-43m", "property": "optical response and colour of a metal", "method": {"name": "r²SCAN", "program": "dft", "known_error": "In our tests on 21 metals, its reflectance near 633 nm missed the measured one by 4 percentage points in the median, but by 19 to 28 in copper, TiN and AuAl₂, and in an earlier test by 38 in VN."}, "notes": ["The spectrum is that of independent particles, without local fields or spin–orbit coupling. The free electrons' damping isn't calculated, but taken as 0.1 eV. The transitions between bands are smeared by 0.1 eV, and their lifetimes, which would smooth peaks and dips, are left out.", "A reflectance is a flat surface's at normal incidence, and the colour is that of its mirror reflection in daylight. They and ε are means over polarisations. The film is free-standing and has that mean ε, and the sunlight is AM1.5G. The sphere is far smaller than the wavelength, and a value for a range is a mean over photon energy. The dip is the lowest clear local minimum from 390 to 750 nm, and its place is only rough.", "The lowest plasmon is taken as the first energy at which ε₁ rises through zero with an ε₂ under 2, or under 5 if that zero is sharp. The strongest peak of energy loss can lie far higher. Over 8 eV ε₁ often grazes zero, so the plasmon can be many eV wide, and another zero could have counted. Its energy hasn't been tested against measurement."], "structure": {"cell": {"a": 6.691}, "sites": [["Mg", "4a", 0, 0, 0], ["Ta", "4c", 0.25, 0.25, 0.25], ["Ni", "16e", 0.6251, 0.6251, 0.6251]], "relaxed_in": "r²SCAN", "starting_structure": "a calculated one from the Alexandria database"}, "values": {"unscreened_plasma_energy_of_free_electrons_eV": 3.2, "lowest_plasmon_eV": 8.66, "interband_onset_eV": null, "reflectance_percent": {"450 nm": 63, "550 nm": 52, "633 nm": 58, "650 nm": 58}, "permittivity_at_633_nm": {"ε1": -3.3, "ε2": 22}, "dip_in_reflectance": {"wavelength_nm": 560, "reflectance_percent": 51}, "interband_ε2": {"0.5 eV": 156, "0.75 eV": 53, "1 eV": 54, "1.25 eV": 45, "1.5 eV": 33, "2 eV": 21, "3 eV": 15, "5 eV": 8.7}, "plasmonic_quality_−ε1/ε2_at_633_nm": 0.15, "colour_CIELAB": {"L*": 79, "a*": 2, "b*": -7, "C*": 7}, "sunlight_absorbed_by_an_opaque_piece_percent": 35, "daylight_through_a_10_nm_film_percent": 19, "absorption_of_a_small_sphere_in_water_um2_per_um3": {"400 to 700 nm": 12, "700 to 1350 nm": 4.0}, "mean_interband_ε2_from_800_to_2500_nm": 56}, "ground_state": {"method": "r²SCAN", "program": "dft", "energy_above_hull_meV_per_atom": 77, "magnetic_order": "none"}, "notes_on_the_results": {"notes": ["The mean ε₁ first rises through zero at 0.21 eV, but with an ε₂ of 208 that is too damped to count as a plasmon. The lowest zero that is sharp, or has little loss, is the plasmon at 8.66 eV.", "Up to 8 eV, the mean ε₂ of the transitions between bands has local peaks of 30 at 2.4 eV, 14 at 4.4 eV and 4.4 at 6.9 eV. It is already over 1 at 0.3 eV, the lowest energy that is looked at, so no onset is given. A clear window, in which it stays under 1 just above the plasmon, is looked for only where the plasmon lies under 5 eV.", "Between 0.5 and 5 eV, a small sphere of it in water absorbs with its most prominent peak at 4.08 eV, where its cross-section for each volume is 52 μm² per μm³ and ε is −3.3 + 8.4i. The sphere's plasmon needs ε₁ near −3.5 and a small ε₂."]}, "run_times": {"this_property": ["r²SCAN single point with independent-particle optics (6 atoms, 9×9×9 k-mesh, 98 bands, k·p interpolation between the k-points): 50 s on 4 vCPUs (Intel Xeon)."]}}